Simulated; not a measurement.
{"material": "amorphous Ge₃₇Se₄₉Te₁₄", "nominal_atomic_percent": {"Ge": 37.0, "Se": 49.0, "Te": 14.0}, "how_its_cells_were_made": "A learned potential (a NEP) cooled 6 melts of about 100 atoms (starting temperature 1200 K) at 0.7 K/ps, under 0.3 GPa, and another, PET-MAD, annealed them. VASP, in r²SCAN+rVV10 without spin, then relaxed each glass's atoms and volume at 0 K. The melts were cooled under a load, which was chosen to bring six trial glasses near their measured densities. So fast a quench leaves more disorder than a real glass has, and the composition may really crystallise or unmix.", "cell": "Number 1 of 6. One cell's values scatter about the glass's.", "atoms_in_the_cell": {"Ge": 37, "Se": 49, "Te": 14}, "structure": {"method": "A learned potential's quench, last relaxed in r²SCAN+rVV10 by our DFT code.", "cubic_cell_side_angstrom": 14.598, "positions_angstrom": {"Ge": [[14.57, 6.23, 8.44], [1.69, 13.88, 9.7], [7.66, 1.31, 9.9], [5.09, 13.7, 4.88], [9.78, 2.02, 8.87], [0.79, 14.35, 1.03], [13.79, 6.77, 4.45], [12.97, 9.04, 10.54], [11.52, 4.43, 2.96], [12.46, 9.41, 6.96], [0.92, 0.0, 6.37], [9.6, 6.55, 11.2], [8.31, 12.57, 3.7], [10.63, 11.36, 12.72], [6.47, 5.0, 11.44], [9.88, 2.29, 12.29], [13.45, 11.38, 9.83], [2.64, 4.75, 12.99], [9.59, 1.69, 1.24], [6.44, 6.14, 4.39], [10.76, 12.38, 0.52], [5.26, 9.64, 5.06], [3.87, 7.48, 14.48], [14.06, 5.83, 0.71], [3.02, 6.62, 5.56], [11.4, 10.91, 3.86], [2.93, 13.67, 13.0], [8.39, 13.89, 6.96], [4.59, 10.4, 13.01], [7.53, 9.42, 12.54], [8.16, 4.84, 2.2], [3.37, 0.57, 3.9], [13.06, 13.61, 3.57], [3.91, 12.77, 6.88], [7.39, 4.98, 7.89], [3.64, 1.83, 0.54], [13.99, 5.52, 11.52]], "Se": [[12.6, 5.75, 13.42], [10.94, 13.18, 4.55], [6.47, 10.41, 14.47], [13.64, 3.88, 2.01], [4.7, 4.93, 5.42], [14.42, 8.58, 5.88], [2.68, 9.61, 14.1], [10.8, 9.15, 5.3], [10.55, 2.27, 3.39], [10.23, 5.78, 1.5], [4.26, 2.43, 2.74], [1.0, 12.68, 13.97], [4.58, 14.35, 14.57], [1.2, 11.61, 10.22], [8.19, 4.55, 4.57], [8.8, 10.88, 11.22], [2.61, 1.62, 5.91], [2.03, 13.51, 2.85], [13.89, 0.8, 4.87], [8.5, 11.71, 6.2], [12.84, 4.81, 9.67], [13.06, 14.58, 1.41], [2.13, 0.74, 11.53], [14.59, 0.43, 8.51], [0.82, 3.68, 11.96], [13.76, 11.33, 3.53], [1.92, 5.72, 0.53], [1.3, 1.92, 0.31], [5.56, 9.19, 11.19], [6.35, 6.36, 2.02], [12.88, 11.66, 7.52], [11.86, 5.5, 5.09], [7.09, 8.17, 5.47], [7.58, 2.91, 0.98], [7.42, 6.67, 9.8], [11.57, 8.18, 8.79], [4.27, 12.29, 11.66], [9.73, 4.18, 8.01], [3.86, 14.16, 8.79], [1.67, 12.36, 6.2], [10.48, 0.41, 7.27], [7.19, 13.76, 8.99], [11.43, 1.86, 10.59], [8.91, 4.45, 12.47], [8.01, 0.8, 12.21], [8.39, 7.39, 13.29], [4.51, 3.44, 13.64], [0.39, 7.64, 10.74], [11.26, 2.13, 14.2]], "Te": [[9.62, 10.37, 2.02], [5.87, 3.1, 9.31], [3.16, 7.34, 8.06], [13.57, 7.95, 2.1], [12.02, 9.16, 12.93], [11.96, 13.02, 11.16], [3.33, 8.49, 3.79], [3.85, 6.69, 11.8], [8.56, 13.94, 0.82], [4.82, 10.44, 7.48], [7.17, 0.65, 5.04], [5.55, 11.62, 3.32], [1.16, 5.09, 4.63], [2.28, 4.83, 8.74]]}}, "density": {"method": "The volume that VASP's r²SCAN+rVV10 gave after the learned potential's quench.", "known_error": "It was about 4% under the measured density in 32 chalcogenide glasses and films.", "g_per_cm3": 4.45}, "thermal_conductivity": {"method": "Calculated by the harmonic theory of Allen and Feldman, in r²SCAN+rVV10 without spin, by our plane-wave PAW DFT code. That relaxed the cell's atoms again at its volume, to 0.003 eV/Å, and found its force constants by perturbation theory, at 300 eV and Γ. They were interpolated to 4×4×4 wavevectors, with the long-ranged forces of the Born charges. A mode's diffusivity sums its couplings to the others by the heat flux, and we gave that sum's delta function a Gaussian's standard deviation of 0.39 meV, which is four spacings of the lower half of the modes. The modes have Bose–Einstein statistics, and the structure is frozen at every temperature. Anharmonicity, the long free paths of sound waves, any electrons' heat and a film's interfaces are left out.", "known_error": "It usually reads low, and it failed its check on changes. For about 35 chalcogenide glasses and films at room temperature, it gave a median of about 0.75 of the measured value, and 0.6 to 1.15 for eight in ten. Most bulk selenides read about 0.7, as did Ge₂Sb₂Te₅, the best-measured film, while one laboratory's films and two Te-rich glasses mostly read high. It followed the changes among bulk Ge–Ga–Se glasses, but among like tellurides it did worse than assuming none. Other temperatures are unchecked, and many such glasses soften or crystallise below 600 K.", "at_300_k_w_per_m_k": 0.148, "along_x_y_and_z_at_300_k_w_per_m_k": [0.136, 0.139, 0.17], "by_temperature_w_per_m_k": {"100 K": 0.132, "150 K": 0.141, "200 K": 0.145, "250 K": 0.147, "300 K": 0.148, "400 K": 0.15, "500 K": 0.15, "600 K": 0.151}}, "dielectric_response": {"method": "Perturbation theory in r²SCAN+rVV10 by our DFT code, on one shifted k-point, with the ions' part from the harmonic modes at Γ. One soft mode can dominate that part in a cell.", "known_error": "These weren't checked against measurements, and defect levels in a quenched cell's gap can inflate them. In 99 chalcogenide cells the electronic constant was a median 6% above that of a method in VASP, and the static one 9%.", "electronic_dielectric_constant": 7.49, "static_dielectric_constant": 10.7, "mean_born_charges_e": {"Ge": 2.21, "Se": -1.4, "Te": -0.95}}, "run_times": ["r²SCAN+rVV10 relaxation, perturbation theory with a field and Allen–Feldman sums in our DFT code (100 atoms): 1,162 s on 16 vCPUs (AMD EPYC)."]}